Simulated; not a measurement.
{"formula": "SnGe2Te3", "space_group": "Immm", "property": "phonon spectrum", "method": {"name": "harmonic phonons by finite displacements in r²SCAN+rVV10", "program": "Our DFT code for the forces and phonopy 4.13 for the dynamical matrices, with our own scripts for the force constants, their interpolation and the sums", "known_error": "In our tests of r²SCAN, 11 of 136 crystals with a measured structure had an imaginary mode, and in 7 crystals whose lowest mode was at 20i to 73i cm⁻¹, VASP's lay within 9 cm⁻¹ of it. Those tests had phonopy's usual interpolation, and not this one, which hasn't been tested against measurement. It's least sure for the softest sound waves, which it can make too stiff or too soft, above all in layers, chains or molecules."}, "notes": ["The force constants are from frozen waves at 5 distinct wavevectors, on a superlattice that is at least 8 Å across.", "The electrons are smeared by 0.15 eV, which weakens any anomaly that comes from the Fermi surface.", "The zone's boundary is listed only where a wave doubles the cell.", "In a metal an imaginary mode can depend on the functional: in our test on a compound without moments, one of about 70i cm⁻¹ in r²SCAN was a real 75 in PBEsol.", "The k-points can move a metal's low modes far: in our tests a denser mesh raised one by half in one metal, and made a large imaginary one real in another.", "A negative frequency is an imaginary one.", "Wavevectors q are in the reciprocal axes of the conventional cell.", "The values leave out spin–orbit coupling."], "caution": "Some of these results are doubtful; see the notes after them.", "values": {"has_imaginary_modes": true, "most_imaginary_frequency_cm-1": -94, "most_imaginary_at": "Γ", "highest_frequency_cm-1": 158, "optical_frequencies_at_gamma_cm-1": [-94, -87, -81, -38, 56, 72, 72, 76, 94, 95, 100, 102, 102, 121, 134], "frequencies_at_zone_boundary_cm-1": {"q = (1/2, 0, 1/2)": [-55, -40, -29, 31, 43, 59, 60, 61, 71, 75, 81, 88, 97, 105, 105, 108, 120, 133], "q = (0, 0, 1)": [-55, -49, -33, -18, 40, 40, 57, 63, 64, 68, 69, 87, 90, 104, 107, 113, 137, 152], "q = (0, 1/2, 1/2)": [46, 50, 51, 58, 63, 74, 87, 87, 92, 93, 96, 98, 109, 116, 120, 133, 137, 152], "q = (1/2, 1/2, 0)": [56, 56, 63, 63, 78, 78, 86, 91, 92, 95, 97, 103, 108, 115, 117, 118, 124, 150]}, "dispersion_cm-1": {"(ζ, 0, 0)": {"ζ = 0": [-94, -87, -81, -38, 0, 0, 0, 56, 72, 72, 76, 94, 95, 100, 102, 102, 121, 134], "ζ = 1/4*": [-68, -38, 34, 42, 55, 59, 59, 71, 72, 76, 80, 83, 86, 94, 94, 104, 107, 108], "ζ = 1/2*": [-53, -42, 37, 43, 49, 60, 60, 63, 70, 78, 79, 84, 96, 99, 105, 106, 111, 138], "ζ = 3/4*": [-51, -38, 45, 48, 59, 60, 68, 71, 77, 78, 82, 88, 96, 102, 103, 107, 112, 119], "ζ = 1": [-55, -49, -33, -18, 40, 40, 57, 63, 64, 68, 69, 87, 90, 104, 107, 113, 137, 152]}, "(0, ζ, 0)": {"ζ = 0": [-94, -87, -81, -38, 0, 0, 0, 56, 72, 72, 76, 94, 95, 100, 102, 102, 121, 134], "ζ = 1/4*": [-59, -17, -8, 25, 25, 54, 66, 74, 78, 79, 89, 96, 97, 98, 104, 114, 131, 144], "ζ = 1/2*": [31, 44, 49, 75, 76, 77, 81, 85, 93, 97, 100, 103, 105, 106, 107, 124, 146, 158], "ζ = 3/4*": [18, 43, 53, 53, 57, 69, 69, 71, 75, 75, 91, 94, 95, 103, 111, 115, 139, 155], "ζ = 1": [-55, -49, -33, -18, 40, 40, 57, 63, 64, 68, 69, 87, 90, 104, 107, 113, 137, 152]}, "(0, 0, ζ)": {"ζ = 0": [-94, -87, -81, -38, 0, 0, 0, 56, 72, 72, 76, 94, 95, 100, 102, 102, 121, 134], "ζ = 1/4*": [-90, -75, -59, -39, 12, 20, 23, 54, 59, 71, 77, 86, 90, 102, 105, 111, 114, 136], "ζ = 1/2*": [-79, -40, -39, 23, 37, 44, 50, 50, 56, 67, 70, 81, 87, 93, 104, 112, 116, 145], "ζ = 3/4*": [-65, -44, -25, 31, 33, 46, 46, 61, 65, 69, 72, 79, 90, 105, 106, 116, 119, 153], "ζ = 1": [-55, -49, -33, -18, 40, 40, 57, 63, 64, 68, 69, 87, 90, 104, 107, 113, 137, 152]}}, "density_of_states": {"bin_width_cm-1": 10, "percent_of_modes": [0, 1, 1, 2, 5, 8, 11, 13, 13, 11, 14, 8, 4, 3, 2, 0], "percent_imaginary": 4.5}, "mean_frequency_cm-1": null, "zero_point_energy_meV_per_atom": null, "vibrational_entropy_J_per_K_mol_atoms": null, "isochoric_heat_capacity_J_per_K_mol_atoms": null}, "structure": {"cell": {"a": 4.287, "b": 6.089, "c": 12.898}, "sites": [["Sn", "2a", 0, 0, 0], ["Ge", "4i", 0, 0, 0.3347], ["Te", "2d", 0.5, 0, 0.5], ["Te", "4j", 0.5, 0, 0.1762]], "relaxed_in": "r²SCAN+rVV10", "starting_structure": "a calculated one from the Alexandria database"}, "ground_state": {"method": "r²SCAN+rVV10", "program": "our DFT code", "energy_above_hull_meV_per_atom": 47, "magnetic_order": "none"}, "notes_on_the_results": {"notes": ["For the interpolation, each force constant is shared among its pair's periodic images, with weights that fall as the seventh power of their distance, and the shares are then adjusted to meet Born and Huang's conditions of rotational invariance and zero stress. That leaves the modes at the superlattice's own wavevectors as they were calculated.", "The imaginary modes weren't calculated again with more k-points, although too few can make one where the bands are steep.", "There are imaginary modes at 3 of the 5 wavevectors that were calculated. The lowest calculated mode is 94i cm⁻¹ at Γ. It has 58% of its kinetic energy on Ge and 38% on Te, and moves the atoms mostly along b. Ge moves furthest. So the crystal, as calculated, would distort at 0 K, unless zero-point motion prevents it. Heat can make such a structure stable, which harmonic phonons can't show.", "The sums over the modes don't count as values, since they need every mode to be real. With every imaginary mode, which is 4.5% of all, taken as a real one of the same size, the sums over the zone give a mean frequency of 83 cm⁻¹, a zero-point energy of 15.5 meV per atom, and at 298 K an entropy of 49.7 and a heat capacity of 24.6 J/(K·mol of atoms).", "It's calculated as a metal, without LO–TO splitting, so if the real crystal has a gap, the top of each band of modes may be too low.", "The dispersion's lines are in the reciprocal axes of the conventional cell, and run from Γ up to the wave that doubles the primitive cell. A point with * is interpolated, which is least sure for the lowest branches, and can make a real mode imaginary, or an imaginary one real. On a superlattice under 10 Å across, a low mode with * can be off by half or more, as one was in our test of HfVGe.", "The remaining notes are on the crystal's structure and ground state.", "Another structure of this formula, one from OQMD in space group P-3m1, lies 7 meV per atom below the crystal.", "The ground state's bands, in r²SCAN+rVV10, touch or overlap only slightly, and that functional can close a real gap."]}, "run_times": {"this_property": ["Our DFT code, r²SCAN+rVV10 single point (6 atoms, 512 k-points): 16 s on 4 vCPUs (AMD EPYC).", "Our DFT code, r²SCAN+rVV10 single point, 31 runs: from 16 s (6 atoms, 512 k-points) to 66 s (12 atoms, 256 k-points) on 16 vCPUs, summing to 16 min.", "phonopy, phonon spectrum and thermal properties from given force constants (6 atoms): 2 s on 4 vCPUs (AMD EPYC).", "phonopy, phonon spectrum and thermal properties from given force constants (6 atoms): 2 s on 1 vCPU (Intel Xeon).", "phonopy, phonon density of states from given force constants (6 atoms): 1 s on 1 vCPU (Intel Xeon).", "phonopy, phonon dispersion from given force constants (6 atoms): 1 s on 1 vCPU (Intel Xeon).", "Together these used 4.3 vCPU-hours."]}}